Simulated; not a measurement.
{"formula": "Nd3RuO7", "space_group": "Amm2", "property": "phonon spectrum", "method": {"name": "harmonic phonons by finite displacements in r²SCAN", "program": "Our DFT code for the forces and phonopy 4.13 for the interpolation, with our own scripts for the force constants and sums", "known_error": "In our tests of r²SCAN on magnetic insulators, mostly with a U, the highest optical frequency at Γ, without any longitudinal shift, was typically 1% from the measured one and at worst 35% (17 crystals), and the entropy, which lacks the spins' part, up to 22% too low (4)."}, "notes": ["The force constants are from frozen waves at 8 distinct wavevectors, on a superlattice that is at least 13 Å across.", "Its magnetic state has less symmetry than its space group, as has any distortion that comes with it, which can split modes, and where it makes two kinds of one named point, the softer is listed.", "The LO–TO splitting is from Born charges and ε∞ found by perturbation theory in our DFT code with PBEsol+U, on the crystal as relaxed in PBEsol+U, with a U of 3.5 eV on Ru, so the longitudinal modes and the highest frequency are less sure than the rest.", "The sums over the modes are given whether or not the crystal survives to each temperature, and leave out anharmonicity, thermal expansion and the spins' part.", "The sums also lack the part of the 4f electrons that are held in the core.", "An instability between the calculated wavevectors could be missed, as could a weak one to a uniform strain.", "The Debye temperature is that of a Debye spectrum with the same mean frequency, and can lie far from the usual one, which rests on the sound waves.", "The dispersion's lines are in the reciprocal axes of the conventional cell, and run from Γ up to the wave that doubles the primitive cell. A point with * is interpolated, which is least sure for the lowest branches, and can make a real mode imaginary. At ζ = 0 the longitudinal modes have their shift for that direction. The moments make some equivalent directions unlike. Each line is only one of those, and its indices don't say which.", "Wavevectors q are in the reciprocal axes of the conventional cell. After ≡ comes the shortest equivalent one.", "Our tests of these vibrations against measurement had no crystal with a partly filled 4f shell in the core.", "The remaining notes are on the crystal's structure and ground state.", "Nd is calculated as trivalent, with its 4f electrons held in the core, so their moment and levels are left out. Its PAW file is pslibrary's, regenerated with an added f projector that was set by agreement with VASP.", "r²SCAN can choose the wrong magnetic order, or give one to a crystal that really has none."], "caution": "The crystal's structure or ground state is in some doubt; see the notes after the results.", "values": {"has_imaginary_modes": false, "highest_frequency_cm-1": 735, "optical_frequencies_at_gamma_cm-1": [66, 74, 75, 84, 91, 91, 107, 110, 132, 137, 137, 140, 145, 148, 153, 164, 169, 183, 198, 201, 204, 227, 258, 265, 265, 271, 282, 301, 302, 304, 328, 334, 335, 343, 349, 359, 362, 363, 373, 380, 384, 387, 394, 400, 417, 420, 435, 449, 460, 468, 477, 481, 483, 506, 539, 556, 558, 558, 565, 594, 621, 674, 735], "frequencies_at_zone_boundary_cm-1": {"q = (0, 1/2, 1/2)": [14, 33, 62, 68, 69, 78, 82, 94, 109, 110, 118, 123, 132, 135, 141, 148, 152, 163, 164, 174, 178, 197, 209, 212, 220, 251, 268, 274, 277, 290, 296, 308, 308, 320, 334, 335, 337, 353, 364, 365, 371, 376, 383, 387, 398, 410, 414, 418, 422, 430, 446, 448, 470, 485, 489, 522, 525, 549, 554, 572, 574, 589, 611, 657, 691, 733], "q = (1/2, 1/2, 1/2)": [18, 23, 67, 71, 86, 93, 97, 99, 105, 112, 115, 126, 132, 138, 143, 143, 159, 170, 179, 184, 185, 195, 201, 207, 216, 217, 257, 288, 293, 297, 302, 312, 314, 315, 324, 331, 345, 346, 365, 371, 377, 379, 382, 397, 405, 408, 409, 412, 419, 426, 446, 449, 464, 475, 500, 513, 539, 541, 550, 558, 601, 615, 630, 631, 711, 722], "q = (1/2, 0, 0)": [51, 54, 63, 74, 81, 82, 83, 97, 107, 119, 120, 121, 132, 135, 143, 146, 148, 152, 159, 163, 195, 199, 211, 216, 217, 220, 257, 281, 290, 294, 311, 313, 316, 317, 329, 348, 354, 363, 363, 365, 373, 377, 380, 385, 388, 404, 404, 419, 430, 433, 437, 458, 465, 489, 505, 507, 520, 531, 536, 542, 600, 606, 611, 630, 717, 720], "q = (0, 0, 1) ≡ (0, 1, 0)": [59, 61, 75, 78, 84, 86, 90, 95, 97, 105, 111, 119, 120, 137, 143, 144, 148, 153, 157, 168, 170, 185, 192, 223, 235, 265, 269, 269, 275, 286, 300, 302, 304, 311, 316, 320, 357, 362, 364, 365, 369, 380, 388, 390, 397, 404, 408, 422, 423, 437, 440, 468, 472, 496, 498, 517, 530, 543, 562, 562, 569, 586, 633, 675, 687, 731], "q = (1/2, 0, 1) ≡ (1/2, 1, 0)": [59, 67, 70, 80, 87, 92, 101, 101, 104, 108, 118, 119, 125, 132, 134, 140, 144, 148, 162, 169, 200, 206, 209, 213, 214, 216, 254, 278, 280, 289, 304, 310, 315, 321, 330, 334, 349, 357, 363, 363, 373, 385, 390, 397, 400, 405, 417, 418, 419, 427, 438, 459, 469, 475, 503, 517, 528, 535, 568, 568, 609, 619, 621, 640, 711, 724]}, "dispersion_cm-1": {"(ζ, 0, 0)": {"ζ = 0": [0, 0, 0, 66, 74, 75, 84, 91, 91, 108, 110, 132, 137, 137, 140, 145, 148, 154, 164, 169, 183, 198, 201, 204, 227, 258, 265, 271, 282, 301, 302, 304, 318, 328, 335, 343, 346, 349, 359, 362, 373, 380, 383, 387, 394, 400, 417, 420, 430, 435, 454, 460, 468, 477, 481, 506, 513, 539, 556, 558, 565, 594, 621, 649, 674, 735], "ζ = 1/4*": [30, 40, 60, 66, 70, 78, 90, 90, 100, 106, 123, 126, 131, 135, 142, 145, 149, 158, 160, 174, 188, 191, 197, 208, 224, 255, 258, 269, 291, 297, 307, 311, 312, 334, 334, 341, 347, 348, 360, 367, 369, 380, 381, 388, 394, 403, 415, 419, 424, 433, 444, 461, 466, 485, 491, 506, 519, 535, 541, 552, 583, 601, 616, 639, 692, 732], "ζ = 1/2": [51, 54, 63, 74, 81, 82, 83, 97, 107, 119, 120, 121, 132, 135, 143, 146, 148, 152, 159, 163, 195, 199, 211, 216, 217, 220, 257, 281, 290, 294, 311, 313, 316, 317, 329, 348, 354, 363, 363, 365, 373, 377, 380, 385, 388, 404, 404, 419, 430, 433, 437, 458, 465, 489, 505, 507, 520, 531, 536, 542, 600, 606, 611, 630, 717, 720]}, "(0, ζ, 0)": {"ζ = 0": [0, 0, 0, 66, 74, 75, 84, 91, 92, 107, 114, 132, 137, 140, 140, 145, 148, 153, 164, 169, 186, 198, 204, 218, 232, 258, 265, 265, 271, 282, 301, 302, 323, 328, 334, 335, 343, 356, 359, 363, 373, 380, 384, 386, 387, 394, 417, 420, 435, 444, 449, 460, 477, 481, 483, 490, 526, 539, 558, 558, 565, 594, 600, 668, 674, 735], "ζ = 1/2*": [46, 51, 63, 71, 76, 83, 88, 90, 98, 108, 115, 122, 128, 129, 142, 143, 148, 155, 158, 164, 166, 205, 215, 219, 224, 260, 268, 270, 276, 278, 300, 302, 319, 323, 326, 332, 344, 354, 364, 367, 370, 375, 382, 387, 392, 399, 417, 420, 429, 443, 444, 459, 474, 490, 493, 501, 528, 544, 553, 558, 572, 591, 618, 672, 680, 733], "ζ = 1": [59, 61, 75, 78, 84, 86, 90, 95, 97, 105, 111, 119, 120, 137, 143, 144, 148, 153, 157, 168, 170, 185, 192, 223, 235, 265, 269, 269, 275, 286, 300, 302, 304, 311, 316, 320, 357, 362, 364, 365, 369, 380, 388, 390, 397, 404, 408, 422, 423, 437, 440, 468, 472, 496, 498, 517, 530, 543, 562, 562, 569, 586, 633, 675, 687, 731]}, "(0, 0, ζ)": {"ζ = 0": [0, 0, 0, 66, 75, 80, 84, 91, 91, 107, 110, 135, 137, 140, 143, 148, 153, 164, 169, 183, 185, 198, 201, 204, 227, 258, 265, 265, 276, 282, 302, 304, 306, 328, 334, 335, 343, 349, 359, 362, 363, 373, 380, 384, 390, 400, 416, 420, 434, 449, 459, 468, 470, 481, 483, 506, 506, 549, 556, 558, 565, 594, 621, 630, 686, 735], "ζ = 1/2*": [10, 45, 47, 58, 66, 78, 99, 100, 101, 109, 111, 123, 131, 142, 143, 153, 159, 159, 160, 173, 182, 186, 212, 214, 218, 256, 270, 270, 276, 287, 296, 300, 313, 317, 328, 336, 355, 359, 363, 366, 374, 375, 376, 382, 403, 406, 416, 416, 424, 430, 446, 453, 461, 482, 488, 528, 531, 550, 558, 560, 567, 591, 630, 647, 686, 733], "ζ = 1": [59, 61, 75, 78, 84, 86, 90, 95, 97, 105, 111, 119, 120, 137, 143, 144, 148, 153, 157, 168, 170, 185, 192, 223, 235, 265, 269, 269, 275, 286, 300, 302, 304, 311, 316, 320, 357, 362, 364, 365, 369, 380, 388, 390, 397, 404, 408, 422, 423, 437, 440, 468, 472, 496, 498, 517, 530, 543, 562, 562, 569, 586, 633, 675, 687, 731]}}, "density_of_states": {"bin_width_cm-1": 40, "percent_of_modes": [2, 6, 9, 10, 7, 5, 4, 8, 7, 10, 8, 5, 4, 5, 3, 3, 1, 1, 2]}, "mean_frequency_cm-1": 316, "mean_frequency_by_element_cm-1": {"Nd": 136, "Ru": 259, "O": 401}, "debye_temperature_of_the_mean_frequency_K": 606, "widest_gap_cm-1": 0, "zero_point_energy_meV_per_atom": 58.8, "vibrational_free_energy_meV_per_atom": {"50 K": 58, "100 K": 56, "200 K": 45, "298 K": 26, "600 K": -71, "1000 K": -255}, "vibrational_entropy_J_per_K_mol_atoms": {"50 K": 2.2, "100 K": 6.4, "200 K": 15.2, "298 K": 22.5, "600 K": 37.9, "1000 K": 50.1}, "isochoric_heat_capacity_J_per_K_mol_atoms": {"50 K": 3.9, "100 K": 8.9, "200 K": 16.4, "298 K": 20.0, "600 K": 23.5, "1000 K": 24.4}, "isochoric_specific_heat_at_298_K_J_per_g_K": 0.341, "mean_on_site_force_constant_N_per_m": {"Nd": 206, "Ru": 526, "O": 173}, "rms_displacement_along_one_axis_at_298_K_Å": {"Nd": 0.088, "Ru": 0.069, "O": 0.103}, "rms_displacement_along_one_axis_at_0_K_Å": {"Nd": 0.034, "Ru": 0.031, "O": 0.059}, "rms_displacement_by_axis_at_298_K_Å": {"Nd": {"a": 0.071, "b": 0.071, "c": 0.114}, "Ru": {"a": 0.054, "b": 0.055, "c": 0.092}, "O": {"a": 0.082, "b": 0.095, "c": 0.127}}}, "structure": {"cell": {"a": 7.514, "b": 10.922, "c": 7.504}, "sites": [["Nd", "4c", 0.2475, 0, 0], ["Nd", "4d", 0, 0.2184, 0.3386], ["Nd", "4e", 0.5, 0.2252, 0.7234], ["Ru", "4c", 0.2515, 0, 0.5347], ["O", "2a", 0, 0, 0.4583], ["O", "2b", 0.5, 0, 0.6216], ["O", "4d", 0, 0.1331, 0.0582], ["O", "4e", 0.5, 0.1308, 0.0027], ["O", "8f", 0.2111, 0.1248, 0.7229], ["O", "8f", 0.2934, 0.127, 0.3628]], "relaxed_in": "r²SCAN", "starting_structure": "a calculated one from the Materials Project"}, "ground_state": {"method": "r²SCAN", "program": "our DFT code", "energy_above_hull_meV_per_atom": 0, "magnetic_order_without_4f_moments": "antiferromagnetic"}, "notes_on_the_results": {"notes": ["The optical frequencies at Γ are without the shift of the longitudinal modes, which takes none above the highest.", "The zone's boundary is listed only where a wave doubles the cell. The softest mode there has 74% of its kinetic energy on Nd and 17% on O, and moves the atoms mostly along c.", "The spectrum has no gap wider than 6 cm⁻¹.", "The forces are those of its calculated antiferromagnetic order at 0 K.", "The remaining notes are on the crystal's structure and ground state.", "The crystal's relaxation began in space group Cmcm with 22 atoms in the primitive cell, and didn't keep that symmetry.", "The pattern of the opposed spins is in doubt, since the order that was lowest in rougher runs seems to lack a change of structure by which the ground state gained.", "Without a U, the gap in r²SCAN of a compound with moments on an open d shell can be several times too narrow.", "The ground state leaves out spin–orbit coupling, which is strong on Ru, and can change or remove the moments, and with them the order and any gap."]}, "run_times": {"this_property": ["Our DFT code, r²SCAN single point, 323 runs (spin-polarised): from 51 s (44 atoms, 32 k-points) to 4.2 min (88 atoms, 16 k-points) on 16 vCPUs (AMD EPYC), summing to 13 h.", "Our DFT code, PBEsol+U single point, 2 runs (44 atoms, spin-polarised): 41 s (24 k-points) and 59 s (75 k-points) on 16 vCPUs (AMD EPYC).", "Our DFT code, PBEsol+U relaxation (44 atoms, 24 k-points, spin-polarised, 7 steps): 2.8 min on 16 vCPUs (AMD EPYC).", "Our DFT code, PBEsol+U single point with band energies, 3 runs (44 atoms, 75 k-points, spin-polarised): from 96 s (bands at 17 k-points) to 4.2 min (bands at 65 k-points) on 16 vCPUs (AMD EPYC), summing to 9.7 min.", "Our DFT code, PBEsol+U DFPT permittivity and Born charges with their ground state (44 atoms, 45 k-points, 96-point k-mesh for the field's response in a reduced basis, spin-polarised): 14 min on 32 vCPUs (AMD EPYC).", "phonopy, phonon spectrum and thermal properties from given force constants (22 atoms): 6 s on 4 vCPUs (AMD EPYC).", "phonopy, phonon density of states from given force constants (22 atoms): 3 s on 4 vCPUs (AMD EPYC).", "phonopy, phonon dispersion from given force constants (22 atoms): 2 s on 4 vCPUs (AMD EPYC).", "Together these used 219 vCPU-hours."]}}